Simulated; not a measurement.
{"series": "Ions by the loss of X from Fe(CO)X, in the gas", "what_changes": "the ligand X", "about": "These values are gathered from the members' own records, and the series may have further members that aren't given here. A pair of members is compared in the methods that have both. The methods disagree on it if two put it in opposite orders, each by more than any stated margin, and it's otherwise too close to tell if one is within that margin. Signs are counted likewise. A percentage is null where the mean size is within the margin. Agreement between methods doesn't show that they're right.", "quantities": [{"quantity": "the threshold at 0 K of dissociative attachment, with the electron on what is lost, in eV", "methods_and_checks": ["A threshold is the least energy that an electron has to bring for the parts at rest, with no barrier or resonance calculated, and a negative one means that the step gives out energy. Single points in PySCF, in a triple-zeta basis with diffuse functions (quadruple zeta for CCSD(T)), on ωB97X-D3(BJ) structures, with a shared spin–orbit shift and, unless the value is vertical, zero-point energy. A member may never have been made. Each ion has the lowest form that any start reached. Other isomers weren't searched for, and may lie lower. Thresholds of attachment aren't checked against measurements."], "members": [{"member": "e⁻ + FeCp(CO) → Fe(CO) + Cp⁻ (X = Cp)", "note": "The methods disagree on the spin of Fe(CO): in CCSD(T) the triplet, at the anion's structure, is 0.06 eV below the relaxed quintet that is given, in electronic energy. The methods disagree on the spin of Fe(CO): the triplet is lower in ωB97M-V, by up to 0.18 eV. The relaxed Fe(CO) is taken as the quintet in every method. In the reference determinant of B2GP-PLYP-D3(BJ), FeCp(CO) is a mixture of spins (⟨S²⟩ is 4.20, against 3.75 for a pure quartet), which makes B2GP-PLYP-D3(BJ) less sure.", "ωB97M-V": 2.34, "PBE0-D3(BJ)": 2.2, "r²SCAN-D4": 2.34, "B2GP-PLYP-D3(BJ)": 1.8, "CCSD(T)": 2.59}, {"member": "e⁻ + FeH(CO) → Fe(CO) + H⁻ (X = H)", "note": "The methods disagree on the spin of Fe(CO): in CCSD(T) the triplet, at the anion's structure, is 0.06 eV below the relaxed quintet that is given, in electronic energy. The methods disagree on the spin of Fe(CO): the triplet is lower in ωB97M-V, by up to 0.18 eV. The relaxed Fe(CO) is taken as the quintet in every method. In the reference determinant of B2GP-PLYP-D3(BJ), FeH(CO) is a mixture of spins (⟨S²⟩ is 4.07, against 3.75 for a pure quartet), which makes B2GP-PLYP-D3(BJ) less sure.", "ωB97M-V": 2.51, "PBE0-D3(BJ)": 2.47, "r²SCAN-D4": 2.43, "B2GP-PLYP-D3(BJ)": 2.64, "CCSD(T)": 2.51}, {"member": "e⁻ + FeF(CO) → Fe(CO) + F⁻ (X = F)", "note": "The methods disagree on the spin of Fe(CO): in CCSD(T) the triplet, at the anion's structure, is 0.06 eV below the relaxed quintet that is given, in electronic energy. The methods disagree on the spin of Fe(CO): the triplet is lower in ωB97M-V, by up to 0.18 eV. The relaxed Fe(CO) is taken as the quintet in every method. In the reference determinant of B2GP-PLYP-D3(BJ), FeF(CO) is a mixture of spins (⟨S²⟩ is 4.07, against 3.75 for a pure quartet), which makes B2GP-PLYP-D3(BJ) less sure.", "ωB97M-V": 2.48, "PBE0-D3(BJ)": 2.36, "r²SCAN-D4": 2.47, "B2GP-PLYP-D3(BJ)": 2.4, "CCSD(T)": 2.49}, {"member": "e⁻ + FeCl(CO) → Fe(CO) + Cl⁻ (X = Cl)", "note": "The methods disagree on the spin of Fe(CO): in CCSD(T) the triplet, at the anion's structure, is 0.06 eV below the relaxed quintet that is given, in electronic energy. The methods disagree on the spin of Fe(CO): the triplet is lower in ωB97M-V, by up to 0.18 eV. The relaxed Fe(CO) is taken as the quintet in every method. In the reference determinant of B2GP-PLYP-D3(BJ), FeCl(CO) is a mixture of spins (⟨S²⟩ is 4.22, against 3.75 for a pure quartet), which makes B2GP-PLYP-D3(BJ) less sure.", "ωB97M-V": 1.4, "PBE0-D3(BJ)": 1.3, "r²SCAN-D4": 1.29, "B2GP-PLYP-D3(BJ)": 0.89, "CCSD(T)": 1.41}, {"member": "e⁻ + FeBr(CO) → Fe(CO) + Br⁻ (X = Br)", "note": "The methods disagree on the spin of Fe(CO): in CCSD(T) the triplet, at the anion's structure, is 0.06 eV below the relaxed quintet that is given, in electronic energy. The methods disagree on the spin of Fe(CO): the triplet is lower in ωB97M-V, by up to 0.18 eV. The relaxed Fe(CO) is taken as the quintet in every method.", "ωB97M-V": 1.13, "PBE0-D3(BJ)": 1.02, "r²SCAN-D4": 0.98, "B2GP-PLYP-D3(BJ)": 1.14, "CCSD(T)": 1.11}, {"member": "e⁻ + FeI(CO) → Fe(CO) + I⁻ (X = I)", "note": "The methods disagree on the spin of Fe(CO): in CCSD(T) the triplet, at the anion's structure, is 0.06 eV below the relaxed quintet that is given, in electronic energy. The methods disagree on the spin of Fe(CO): the triplet is lower in ωB97M-V, by up to 0.18 eV. The relaxed Fe(CO) is taken as the quintet in every method.", "ωB97M-V": 0.81, "PBE0-D3(BJ)": 0.72, "r²SCAN-D4": 0.64, "B2GP-PLYP-D3(BJ)": 0.86, "CCSD(T)": 0.77}], "agreement": {"margin": 0.05, "all methods": {"on_each_member's_sign": {"agree": 6, "disagree": 0}, "on_each_pair's_order": {"agree": 10, "disagree": 3, "too_close_to_tell": 2}}, "PBE0-D3(BJ) against ωB97M-V": {"on_each_member's_sign": {"agree": 6, "disagree": 0}, "on_each_pair's_order": {"agree": 14, "disagree": 0, "too_close_to_tell": 1}, "mean_difference": -0.1, "mean_absolute_difference_as_percent_of_the_mean_size": 5.6, "mean_absolute_difference_in_changes_between_members_as_percent_of_their_mean_size": 4.4}, "r²SCAN-D4 against ωB97M-V": {"on_each_member's_sign": {"agree": 6, "disagree": 0}, "on_each_pair's_order": {"agree": 14, "disagree": 0, "too_close_to_tell": 1}, "mean_difference": -0.0867, "mean_absolute_difference_as_percent_of_the_mean_size": 4.9, "mean_absolute_difference_in_changes_between_members_as_percent_of_their_mean_size": 9.6}, "B2GP-PLYP-D3(BJ) against ωB97M-V": {"on_each_member's_sign": {"agree": 6, "disagree": 0}, "on_each_pair's_order": {"agree": 12, "disagree": 1, "too_close_to_tell": 2}, "mean_difference": -0.157, "mean_absolute_difference_as_percent_of_the_mean_size": 12.4, "mean_absolute_difference_in_changes_between_members_as_percent_of_their_mean_size": 38.0}, "CCSD(T) against ωB97M-V": {"on_each_member's_sign": {"agree": 6, "disagree": 0}, "on_each_pair's_order": {"agree": 12, "disagree": 2, "too_close_to_tell": 1}, "mean_difference": 0.035, "mean_absolute_difference_as_percent_of_the_mean_size": 3.1, "mean_absolute_difference_in_changes_between_members_as_percent_of_their_mean_size": 11.5}}}, {"quantity": "the threshold at 0 K of dissociative ionisation, in eV", "methods_and_checks": ["A threshold is the least energy that an electron has to bring for the parts at rest, with no barrier or resonance calculated, and a negative one means that the step gives out energy. Single points in PySCF, in a triple-zeta basis with diffuse functions (quadruple zeta for CCSD(T)), on ωB97X-D3(BJ) structures, with a shared spin–orbit shift and, unless the value is vertical, zero-point energy. A member may never have been made. Each ion has the lowest form that any start reached. Other isomers weren't searched for, and may lie lower. The check that follows covers only the members that are marked as within it. On 16 measured thresholds of dissociative ionisation (of halomethanes, three hydrides and three carbonyls), ωB97M-V is off by a mean of 0.25 eV (2.1%), which passes the limit of 3% that was set beforehand, as do its trends."], "members": [{"member": "e⁻ + FeCp(CO) → Fe(CO)⁺ + Cp + 2 e⁻ (X = Cp)", "note": "ωB97M-V is 0.68 eV from CCSD(T) for this value, so the main value is unsure. CCSD(T) is unsure, since its triples move it by 0.72 eV for this value. Its own record has more doubts.", "ωB97M-V": 10.42, "PBE0-D3(BJ)": 10.64, "r²SCAN-D4": 11.09, "B2GP-PLYP-D3(BJ)": 10.24, "CCSD(T)": 11.1}, {"member": "e⁻ + FeH(CO) → Fe(CO)⁺ + H + 2 e⁻ (X = H)", "note": "In the reference determinant of B2GP-PLYP-D3(BJ), FeH(CO) is a mixture of spins (⟨S²⟩ is 4.07, against 3.75 for a pure quartet), which makes B2GP-PLYP-D3(BJ) less sure.", "ωB97M-V": 9.58, "PBE0-D3(BJ)": 9.76, "r²SCAN-D4": 10.17, "B2GP-PLYP-D3(BJ)": 9.75, "CCSD(T)": 9.92}, {"member": "e⁻ + FeF(CO) → Fe(CO)⁺ + F + 2 e⁻ (X = F)", "note": "ωB97M-V is 0.42 eV from CCSD(T) for this value, so the main value is unsure. In the reference determinant of B2GP-PLYP-D3(BJ), FeF(CO) is a mixture of spins (⟨S²⟩ is 4.07, against 3.75 for a pure quartet), which makes B2GP-PLYP-D3(BJ) less sure.", "ωB97M-V": 12.11, "PBE0-D3(BJ)": 12.28, "r²SCAN-D4": 12.81, "B2GP-PLYP-D3(BJ)": 12.35, "CCSD(T)": 12.53}, {"member": "e⁻ + FeCl(CO) → Fe(CO)⁺ + Cl + 2 e⁻ (X = Cl)", "note": "In the reference determinant of B2GP-PLYP-D3(BJ), FeCl(CO) is a mixture of spins (⟨S²⟩ is 4.22, against 3.75 for a pure quartet), which makes B2GP-PLYP-D3(BJ) less sure.", "ωB97M-V": 11.28, "PBE0-D3(BJ)": 11.53, "r²SCAN-D4": 11.92, "B2GP-PLYP-D3(BJ)": 11.0, "CCSD(T)": 11.63}, {"member": "e⁻ + FeBr(CO) → Fe(CO)⁺ + Br + 2 e⁻ (X = Br)", "note": "ωB97M-V is 0.41 eV from CCSD(T) for this value, so the main value is unsure.", "ωB97M-V": 10.66, "PBE0-D3(BJ)": 10.99, "r²SCAN-D4": 11.37, "B2GP-PLYP-D3(BJ)": 10.98, "CCSD(T)": 11.06}, {"member": "e⁻ + FeI(CO) → Fe(CO)⁺ + I + 2 e⁻ (X = I)", "note": "ωB97M-V is 0.38 eV from CCSD(T) for this value, so the main value is unsure.", "ωB97M-V": 10.03, "PBE0-D3(BJ)": 10.39, "r²SCAN-D4": 10.7, "B2GP-PLYP-D3(BJ)": 10.38, "CCSD(T)": 10.41}], "agreement": {"margin": 0.05, "all methods": {"on_each_member's_sign": {"agree": 6, "disagree": 0}, "on_each_pair's_order": {"agree": 12, "disagree": 1, "too_close_to_tell": 2}}, "PBE0-D3(BJ) against ωB97M-V": {"on_each_member's_sign": {"agree": 6, "disagree": 0}, "on_each_pair's_order": {"agree": 15, "disagree": 0}, "mean_difference": 0.252, "mean_absolute_difference_as_percent_of_the_mean_size": 2.4, "mean_absolute_difference_in_changes_between_members_as_percent_of_their_mean_size": 8.6}, "r²SCAN-D4 against ωB97M-V": {"on_each_member's_sign": {"agree": 6, "disagree": 0}, "on_each_pair's_order": {"agree": 15, "disagree": 0}, "mean_difference": 0.663, "mean_absolute_difference_as_percent_of_the_mean_size": 6.2, "mean_absolute_difference_in_changes_between_members_as_percent_of_their_mean_size": 4.7}, "B2GP-PLYP-D3(BJ) against ωB97M-V": {"on_each_member's_sign": {"agree": 6, "disagree": 0}, "on_each_pair's_order": {"agree": 13, "disagree": 1, "too_close_to_tell": 1}, "mean_difference": 0.103, "mean_absolute_difference_as_percent_of_the_mean_size": 2.4, "mean_absolute_difference_in_changes_between_members_as_percent_of_their_mean_size": 28.4}, "CCSD(T) against ωB97M-V": {"on_each_member's_sign": {"agree": 6, "disagree": 0}, "on_each_pair's_order": {"agree": 14, "disagree": 0, "too_close_to_tell": 1}, "mean_difference": 0.428, "mean_absolute_difference_as_percent_of_the_mean_size": 4.0, "mean_absolute_difference_in_changes_between_members_as_percent_of_their_mean_size": 11.6}}}, {"quantity": "the threshold at 0 K of dissociative attachment, with the electron on what remains, in eV", "methods_and_checks": ["A threshold is the least energy that an electron has to bring for the parts at rest, with no barrier or resonance calculated, and a negative one means that the step gives out energy. Single points in PySCF, in a triple-zeta basis with diffuse functions (quadruple zeta for CCSD(T)), on ωB97X-D3(BJ) structures, with a shared spin–orbit shift and, unless the value is vertical, zero-point energy. A member may never have been made. Each ion has the lowest form that any start reached. Other isomers weren't searched for, and may lie lower. Thresholds of attachment aren't checked against measurements."], "members": [{"member": "e⁻ + FeCp(CO) → Fe(CO)⁻ + Cp (X = Cp)", "note": "In the reference determinant of B2GP-PLYP-D3(BJ), FeCp(CO) is a mixture of spins (⟨S²⟩ is 4.20, against 3.75 for a pure quartet), which makes B2GP-PLYP-D3(BJ) less sure. In ωB97M-V, Fe(CO)⁻ is a mixture of spins (⟨S²⟩ is 4.17, against 3.75 for a pure quartet), and no energy is corrected for that.", "ωB97M-V": 3.15, "PBE0-D3(BJ)": 3.09, "r²SCAN-D4": 3.14, "B2GP-PLYP-D3(BJ)": 2.91, "CCSD(T)": 3.2}, {"member": "e⁻ + FeH(CO) → Fe(CO)⁻ + H (X = H)", "note": "In the reference determinant of B2GP-PLYP-D3(BJ), FeH(CO) is a mixture of spins (⟨S²⟩ is 4.07, against 3.75 for a pure quartet), which makes B2GP-PLYP-D3(BJ) less sure. In ωB97M-V, Fe(CO)⁻ is a mixture of spins (⟨S²⟩ is 4.17, against 3.75 for a pure quartet), and no energy is corrected for that.", "ωB97M-V": 2.31, "PBE0-D3(BJ)": 2.21, "r²SCAN-D4": 2.22, "B2GP-PLYP-D3(BJ)": 2.42, "CCSD(T)": 2.03}, {"member": "e⁻ + FeF(CO) → Fe(CO)⁻ + F (X = F)", "note": "In the reference determinant of B2GP-PLYP-D3(BJ), FeF(CO) is a mixture of spins (⟨S²⟩ is 4.07, against 3.75 for a pure quartet), which makes B2GP-PLYP-D3(BJ) less sure. In ωB97M-V, Fe(CO)⁻ is a mixture of spins (⟨S²⟩ is 4.17, against 3.75 for a pure quartet), and no energy is corrected for that.", "ωB97M-V": 4.84, "PBE0-D3(BJ)": 4.74, "r²SCAN-D4": 4.86, "B2GP-PLYP-D3(BJ)": 5.03, "CCSD(T)": 4.63}, {"member": "e⁻ + FeCl(CO) → Fe(CO)⁻ + Cl (X = Cl)", "note": "In the reference determinant of B2GP-PLYP-D3(BJ), FeCl(CO) is a mixture of spins (⟨S²⟩ is 4.22, against 3.75 for a pure quartet), which makes B2GP-PLYP-D3(BJ) less sure. In ωB97M-V, Fe(CO)⁻ is a mixture of spins (⟨S²⟩ is 4.17, against 3.75 for a pure quartet), and no energy is corrected for that.", "ωB97M-V": 4.01, "PBE0-D3(BJ)": 3.98, "r²SCAN-D4": 3.96, "B2GP-PLYP-D3(BJ)": 3.68, "CCSD(T)": 3.73}, {"member": "e⁻ + FeBr(CO) → Fe(CO)⁻ + Br (X = Br)", "note": "In ωB97M-V, Fe(CO)⁻ is a mixture of spins (⟨S²⟩ is 4.17, against 3.75 for a pure quartet), and no energy is corrected for that.", "ωB97M-V": 3.39, "PBE0-D3(BJ)": 3.45, "r²SCAN-D4": 3.42, "B2GP-PLYP-D3(BJ)": 3.65, "CCSD(T)": 3.17}, {"member": "e⁻ + FeI(CO) → Fe(CO)⁻ + I (X = I)", "note": "In ωB97M-V, Fe(CO)⁻ is a mixture of spins (⟨S²⟩ is 4.17, against 3.75 for a pure quartet), and no energy is corrected for that.", "ωB97M-V": 2.76, "PBE0-D3(BJ)": 2.85, "r²SCAN-D4": 2.75, "B2GP-PLYP-D3(BJ)": 3.05, "CCSD(T)": 2.51}], "agreement": {"margin": 0.05, "all methods": {"on_each_member's_sign": {"agree": 6, "disagree": 0}, "on_each_pair's_order": {"agree": 12, "disagree": 1, "too_close_to_tell": 2}}, "PBE0-D3(BJ) against ωB97M-V": {"on_each_member's_sign": {"agree": 6, "disagree": 0}, "on_each_pair's_order": {"agree": 15, "disagree": 0}, "mean_difference": -0.0233, "mean_absolute_difference_as_percent_of_the_mean_size": 2.2, "mean_absolute_difference_in_changes_between_members_as_percent_of_their_mean_size": 8.8}, "r²SCAN-D4 against ωB97M-V": {"on_each_member's_sign": {"agree": 6, "disagree": 0}, "on_each_pair's_order": {"agree": 15, "disagree": 0}, "mean_difference": -0.0183, "mean_absolute_difference_as_percent_of_the_mean_size": 1.0, "mean_absolute_difference_in_changes_between_members_as_percent_of_their_mean_size": 4.9}, "B2GP-PLYP-D3(BJ) against ωB97M-V": {"on_each_member's_sign": {"agree": 6, "disagree": 0}, "on_each_pair's_order": {"agree": 13, "disagree": 1, "too_close_to_tell": 1}, "mean_difference": 0.0467, "mean_absolute_difference_as_percent_of_the_mean_size": 6.9, "mean_absolute_difference_in_changes_between_members_as_percent_of_their_mean_size": 28.1}, "CCSD(T) against ωB97M-V": {"on_each_member's_sign": {"agree": 6, "disagree": 0}, "on_each_pair's_order": {"agree": 14, "disagree": 0, "too_close_to_tell": 1}, "mean_difference": -0.198, "mean_absolute_difference_as_percent_of_the_mean_size": 6.3, "mean_absolute_difference_in_changes_between_members_as_percent_of_their_mean_size": 11.4}}}]}